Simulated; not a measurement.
{"formula": "Ba2ScWO6", "space_group": "R-3m", "property": "phonon spectrum", "method": {"name": "harmonic phonons by finite displacements in r²SCAN+U", "program": "Our DFT code for the forces and phonopy 4.13 for the interpolation, with our own scripts for the force constants and sums", "known_error": "In our tests of r²SCAN, 11 of 136 crystals with a measured structure had an imaginary mode, and in 7 crystals whose lowest mode was at 20i to 73i cm⁻¹, VASP's lay within 9 cm⁻¹ of it."}, "notes": ["The force constants are from frozen waves at 8 distinct wavevectors, on a superlattice that is at least 11 Å across.", "Its magnetic state has less symmetry than its space group, as has any distortion that comes with it, which can split modes, and where it makes two kinds of one named point, the softer is listed.", "The LO–TO splitting is from Born charges and ε∞ found by perturbation theory in our DFT code with PBEsol+U, on the crystal as relaxed in PBEsol+U, with a U of 6.2 eV on W, so the longitudinal modes and the highest frequency are less sure than the rest.", "The zone's boundary is listed only where a wave doubles the cell.", "The dispersion's lines are in the reciprocal axes of the conventional cell, and run from Γ up to the wave that doubles the primitive cell. A point with * is interpolated, which is least sure for the lowest branches, and can make a real mode imaginary. At ζ = 0 the longitudinal modes have their shift for that direction. The moments make some equivalent directions unlike. Each line is only one of those, and its indices don't say which.", "A negative frequency is an imaginary one.", "Wavevectors q are in the reciprocal axes of the conventional cell.", "The values leave out spin–orbit coupling.", "The remaining notes are on the crystal's structure and ground state.", "The gap in r²SCAN+U may be too narrow, but a U on Mo or W can also open a gap in a crystal that is really a metal.", "The magnetic orders were compared without spin–orbit coupling, which is strong on W, and can change which is lowest.", "r²SCAN+U can choose the wrong magnetic order, or give one to a crystal that really has none.", "A U can give moments to a compound with one d electron that really has none, as it does the metal SrVO₃, and VO₂, whose ions really pair.", "With a U, an order of the d orbitals can distort a crystal far more than it really does."], "caution": "Some of these results are doubtful; see the notes after them.", "values": {"has_imaginary_modes": null, "most_imaginary_frequency_cm-1": null, "most_imaginary_at": null, "highest_frequency_cm-1": null, "optical_frequencies_at_gamma_cm-1": null, "frequencies_at_zone_boundary_cm-1": null, "dispersion_cm-1": null, "density_of_states": null, "mean_frequency_cm-1": null, "zero_point_energy_meV_per_atom": null, "vibrational_entropy_J_per_K_mol_atoms": null, "isochoric_heat_capacity_J_per_K_mol_atoms": null}, "structure": {"cell": {"a": 5.835, "c": 14.033}, "sites": [["Ba", "6c", 0, 0, 0.2511], ["Sc", "3a", 0, 0, 0], ["W", "3b", 0, 0, 0.5], ["O", "18h", 0.1625, 0.8375, 0.5793]], "relaxed_in": "r²SCAN+U (U = 3 eV on W)", "starting_structure": "a calculated one, made by putting other elements into a structure from the Materials Project or the Crystallography Open Database and relaxing it with the learned potential PET-OMat"}, "ground_state": {"method": "r²SCAN+U", "program": "our DFT code", "energy_above_hull_meV_per_atom": 14, "magnetic_order": "antiferromagnetic"}, "notes_on_the_results": {"notes": ["There are imaginary modes at 7 of the 8 wavevectors that were calculated. The lowest calculated mode is 721i cm⁻¹ at q = (0, 1/2, 1). It has 100% of its kinetic energy on O. O moves furthest. So the crystal, as calculated, would distort at 0 K. But the noise in the force constants is put at 0.25 eV/Å², far above the usual. With a Hubbard U that can mean that the slightest shifts rearrange the electrons, so that the forces aren't proportional to them. The size of that frequency then means little.", "The optical frequencies at Γ are without the shift of the longitudinal modes, which takes none above the highest.", "The sums over the modes don't count as values, since they need every mode to be real. With every imaginary mode, which is 6.4% of all, taken as a real one of the same size, the sums over the zone give a mean frequency of 299 cm⁻¹, a zero-point energy of 55.6 meV per atom, and at 298 K an entropy of 23.2 and a heat capacity of 20.5 J/(K·mol of atoms). The lowest gap in the spectrum runs from 578 to 636 cm⁻¹.", "With a Hubbard U, so large an imaginary mode, beside unusually noisy force constants, probably means that the electrons' calculated state is itself unstable, or nearly so, to an order of charges or orbitals that its cell or symmetry leaves out. It then doesn't show that the real crystal distorts. So none of its frequencies counts as a value.", "The forces are those of its calculated antiferromagnetic order at 0 K.", "Its d or f orbitals are ordered, and how its modes split depends on which of their states the search found.", "The remaining notes are on the crystal's structure and ground state.", "The crystal's relaxation began in space group I4/mmm with 10 atoms in the primitive cell, and didn't keep that symmetry.", "The lowest calculated mixture of competing phases rests on the fitted energy of W, with which that metal's compounds are usually off by 0.1 eV for each of its atoms, and seldom by over 0.3. Alloys and other metal-rich compounds of W are left out in r²SCAN+U, and one of them might lower the mixture."]}, "run_times": {"this_property": ["Our DFT code, r²SCAN+U single point, 151 runs (spin-polarised): from 61 s (20 atoms, 192 k-points) to 5.7 min (40 atoms, 96 k-points) on 16 vCPUs, summing to 6.4 h.", "Our DFT code, PBEsol+U single point, 4 runs (20 atoms, spin-polarised): from 13 s (24 k-points, light settings) to 24 s (32 k-points) on 4 vCPUs (AMD EPYC), summing to 70 s.", "Our DFT code, PBEsol+U search for the lowest filling of the orbitals, 2 runs (20 atoms, spin-polarised, light settings): 16 s (15 k-points) and 53 s (12 k-points) on 4 vCPUs (AMD EPYC).", "Our DFT code, PBEsol+U relaxation, 2 runs (20 atoms, spin-polarised): 27 s (192 k-points, 2 steps) and 80 s (32 k-points, 22 steps) on 16 vCPUs (AMD EPYC).", "Our DFT code, PBEsol+U single point with band energies, 2 runs (20 atoms, 192 k-points, spin-polarised): 27 s (bands at 87 k-points) and 27 s (bands at 43 k-points) on 16 vCPUs (AMD EPYC).", "Our DFT code, PBEsol+U DFPT permittivity and Born charges with their ground state (20 atoms, 96 k-points, further k-points of its own for the field's response, spin-polarised): 3.7 min on 16 vCPUs (AMD EPYC).", "phonopy, phonon spectrum and thermal properties from given force constants (10 atoms): 8 s on 4 vCPUs (AMD EPYC).", "phonopy, phonon density of states from given force constants (10 atoms): 4 s on 4 vCPUs (AMD EPYC).", "phonopy, phonon dispersion from given force constants (10 atoms): 2 s on 4 vCPUs (AMD EPYC).", "Together these used 104 vCPU-hours."]}}